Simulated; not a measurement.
{"conductor": "PtAl2 (fluorite)", "space_group": "Fm-3m (225)", "shape": "a free-standing (110) film", "atoms_in_the_bare_cut's_repeat": "Al14Pt7", "nominal_thickness_nm_at_r²SCAN's_lattice": 1.46, "series": ["The (110) films of PtAl2 (fluorite)"], "about": "The ballistic conductance counts the channels that are open along the current, with the atoms at rest. It's the most that this perfect periodic structure could pass, with ideal contacts, and isn't a resistivity: a real line conducts far less once it's longer than a mean free path, and roughness can scatter its surface's states most.", "method": "Plane-wave PAW DFT in VASP, in r²SCAN, PBEsol, RPBE and PBEsol+SOC, at 450 eV, with the datasets Al and Pt, about 15 Å of vacuum and no dipole correction. The structure is r²SCAN's, and in PBEsol and RPBE it's scaled evenly to that method's own bulk volume, without being relaxed again. PBEsol+SOC adds spin–orbit coupling to PBEsol's converged potential, without further self-consistency. The self-consistent run, which gives the work function, has a Gaussian smearing of 0.06 eV, and k-points that span 60 Å or more. In its fixed potential we took the bands and their slopes at 88 k-points in r²SCAN. Our own script then continued each level linearly across its cell of that mesh, found the chemical potential at 300 K, and averaged the number of open channels over the electrons' energies. The bulk's values are calculated likewise, along the same direction. The nominal thickness is that of a layer that holds the conductor's atoms at the bulk's mean volume for an atom. The excess energy is at 0 K, over as much of the bulk crystal as its atoms make. 1 fΩ m² is 10⁻¹⁵ Ω m², and one quantum is 77.5 µS.", "structure_found_by": "It's a flat cut through the crystal. It keeps r²SCAN's bulk lattice along its plane, in the shortest repeat. PBEsol relaxed all its atoms, both as cut and from a shaken start with no symmetry. The shaken one ended no lower, to within 7 meV, so r²SCAN then relaxed the other. Longer repeats and other packings weren't searched, so it needn't be the lowest form, and a real film might reconstruct or break up. r²SCAN's relaxation has 0.1 eV of smearing, and k-points that span 40 Å or more. With those it also tried a start with parallel moments and one with mixed signs. No moment of 0.1 μB stayed that lowers the cell by 3 meV, so the final runs start with no spin.", "tests": "Our sums gave free electrons' exact conductance within 1% in one, two and three dimensions, but they can miscount at a node or a small gap, usually upwards, unless the mesh there is very fine. Several metals' bulk conductances are within about 1% of those that a second code, our DFT code, gave by another method, and CoSi's and CuAl2's within 3%. A finer mesh moved most tested bulks' by at most about 1%. In seven films, of Cu, Ru, Mo, NiAl, MoP, CoSi and NbAs, a cutoff of 600 eV, 5 Å more vacuum, denser k-points or a finer mesh for the bands moved r²SCAN's conductance by at most 1.1%, its excess energy by 0.4% and its work function by 0.03 eV (0.7%). ", "lab_check": "The conductance hasn't been checked against measurements. The work functions missed our check, on 24 clean faces of ten elements, in films of 1.5 nm or more, against Derry, Kern and Worth's recommended values (as arXiv:1902.07811 quotes them). On average r²SCAN's were 0.28 eV (5.9%) off, PBEsol's 0.20 eV (4.2%) and RPBE's 0.41 eV (8.7%), mostly too low, where our mark was 5%. Their changes between faces were 38 to 43% off, against a mark of 35%, though about 89% had the right sign.", "results": {"r²SCAN": {"ballistic_conductance_along": {"[1-10]": {"in_quanta_of_2e2_over_h_per_nm_of_width": 13.0, "per_area_of_the_cross_section_per_fOhm_m2": 0.692, "the_bulk's_per_fOhm_m2": 0.89, "over_the_bulk's": 0.777, "quanta_with_the_chemical_potential_shifted_by_eV": {"-0.2": 12.1, "-0.1": 12.7, "+0.1": 13.2, "+0.2": 13.3}, "conductivity_over_the_bulk's_if_all_states_had_one_lifetime": 0.593}, "[001]": {"in_quanta_of_2e2_over_h_per_nm_of_width": 12.9, "per_area_of_the_cross_section_per_fOhm_m2": 0.686, "the_bulk's_per_fOhm_m2": 0.921, "over_the_bulk's": 0.745, "quanta_with_the_chemical_potential_shifted_by_eV": {"-0.2": 13.7, "-0.1": 13.2, "+0.1": 13.2, "+0.2": 12.8}, "conductivity_over_the_bulk's_if_all_states_had_one_lifetime": 0.532}}, "density_of_states_at_the_chemical_potential_per_eV_and_atom_of_the_conductor": 0.4, "the_bulk's_density_of_states": 0.376, "work_function_eV": 4.59, "excess_energy_eV_per_atom": 0.22, "excess_energy_per_nominal_surface_J_m2": 1.5}, "PBEsol": {"lengths_scaled_by": 0.9993, "ballistic_conductance_along": {"[1-10]": {"in_quanta_of_2e2_over_h_per_nm_of_width": 13.2, "per_area_of_the_cross_section_per_fOhm_m2": 0.702, "the_bulk's_per_fOhm_m2": 0.89, "over_the_bulk's": 0.789, "quanta_with_the_chemical_potential_shifted_by_eV": {"-0.2": 12.1, "-0.1": 12.9, "+0.1": 13.1, "+0.2": 13.5}, "conductivity_over_the_bulk's_if_all_states_had_one_lifetime": 0.603}, "[001]": {"in_quanta_of_2e2_over_h_per_nm_of_width": 13.1, "per_area_of_the_cross_section_per_fOhm_m2": 0.693, "the_bulk's_per_fOhm_m2": 0.922, "over_the_bulk's": 0.752, "quanta_with_the_chemical_potential_shifted_by_eV": {"-0.2": 13.7, "-0.1": 13.6, "+0.1": 13.2, "+0.2": 13.1}, "conductivity_over_the_bulk's_if_all_states_had_one_lifetime": 0.538}}, "density_of_states_at_the_chemical_potential_per_eV_and_atom_of_the_conductor": 0.424, "the_bulk's_density_of_states": 0.392, "work_function_eV": 4.59, "excess_energy_eV_per_atom": 0.222, "excess_energy_per_nominal_surface_J_m2": 1.52}, "RPBE": {"lengths_scaled_by": 1.0129, "ballistic_conductance_along": {"[1-10]": {"in_quanta_of_2e2_over_h_per_nm_of_width": 12.5, "per_area_of_the_cross_section_per_fOhm_m2": 0.654, "the_bulk's_per_fOhm_m2": 0.865, "over_the_bulk's": 0.756, "quanta_with_the_chemical_potential_shifted_by_eV": {"-0.2": 11.9, "-0.1": 12.4, "+0.1": 12.6, "+0.2": 13.1}, "conductivity_over_the_bulk's_if_all_states_had_one_lifetime": 0.579}, "[001]": {"in_quanta_of_2e2_over_h_per_nm_of_width": 13.2, "per_area_of_the_cross_section_per_fOhm_m2": 0.69, "the_bulk's_per_fOhm_m2": 0.899, "over_the_bulk's": 0.768, "quanta_with_the_chemical_potential_shifted_by_eV": {"-0.2": 13.7, "-0.1": 13.5, "+0.1": 13.3, "+0.2": 13.2}, "conductivity_over_the_bulk's_if_all_states_had_one_lifetime": 0.554}}, "density_of_states_at_the_chemical_potential_per_eV_and_atom_of_the_conductor": 0.432, "the_bulk's_density_of_states": 0.403, "work_function_eV": 4.4, "excess_energy_eV_per_atom": 0.182, "excess_energy_per_nominal_surface_J_m2": 1.21}, "PBEsol+SOC": {"lengths_scaled_by": 0.9993, "ballistic_conductance_along": {"[1-10]": {"in_quanta_of_2e2_over_h_per_nm_of_width": 11.5, "per_area_of_the_cross_section_per_fOhm_m2": 0.609, "the_bulk's_per_fOhm_m2": 0.857, "over_the_bulk's": 0.711, "quanta_with_the_chemical_potential_shifted_by_eV": {"-0.2": 10.8, "-0.1": 11.5, "+0.1": 11.4, "+0.2": 11.8}, "conductivity_over_the_bulk's_if_all_states_had_one_lifetime": 0.487}, "[001]": {"in_quanta_of_2e2_over_h_per_nm_of_width": 9.98, "per_area_of_the_cross_section_per_fOhm_m2": 0.53, "the_bulk's_per_fOhm_m2": 0.869, "over_the_bulk's": 0.61, "quanta_with_the_chemical_potential_shifted_by_eV": {"-0.2": 10.7, "-0.1": 10.7, "+0.1": 10.3, "+0.2": 10.4}, "conductivity_over_the_bulk's_if_all_states_had_one_lifetime": 0.372}}, "density_of_states_at_the_chemical_potential_per_eV_and_atom_of_the_conductor": 0.42, "the_bulk's_density_of_states": 0.395}}, "agreement_on_the_conductance_per_area": {"[1-10]": {"range_across_methods_as_percent_of_their_mean": 14, "it_is": "below the bulk's in every method"}, "[001]": {"range_across_methods_as_percent_of_their_mean": 25, "it_is": "below the bulk's in every method"}}, "inside_the_film": {"about": "In r²SCAN. The shares of the conductance along [1-10] weigh each state by its projections on the atoms' spheres, which favour d orbitals.", "layers": 7, "spacings_of_the_top_layers_in_the_bulk_and_here_A": [[2.086, 1.991], [2.086, 2.081], [2.086, 2.085]], "percent_of_the_conductance_by_layer_from_the_top": [["Al2Pt", 14.7], ["Al2Pt", 14.1], ["Al2Pt", 14.2], ["Al2Pt", 14.0], ["Al2Pt", 14.2], ["Al2Pt", 14.1], ["Al2Pt", 14.7]]}, "structure_in_r²SCAN": {"repeat_A": [[4.172, 0.0, 0.0], [0.0, 5.9, 0.0]], "currents'_directions": {"[1-10]": [1.0, 0.0, 0.0], "[001]": [0.0, 1.0, 0.0]}, "atoms_A": [["Pt", 2.086, 2.95, 7.577], ["Al", 0.0, 4.34, 7.601], ["Al", 0.0, 1.56, 7.601], ["Pt", 0.0, 5.9, 9.543], ["Al", 2.086, 1.483, 9.604], ["Al", 2.086, 4.417, 9.604], ["Pt", 2.086, 2.95, 11.672], ["Al", 0.0, 4.433, 11.661], ["Al", 0.0, 1.467, 11.661], ["Pt", 0.0, 5.9, 13.75], ["Al", 2.086, 1.468, 13.75], ["Al", 2.086, 4.432, 13.75], ["Pt", 2.086, 2.95, 15.828], ["Al", 0.0, 4.433, 15.839], ["Al", 0.0, 1.467, 15.839], ["Pt", 0.0, 5.9, 17.957], ["Al", 2.086, 1.483, 17.896], ["Al", 2.086, 4.417, 17.896], ["Pt", 2.086, 2.95, 19.923], ["Al", 0.0, 4.34, 19.899], ["Al", 0.0, 1.56, 19.899]]}, "run_times": ["r²SCAN relaxation of a bulk crystal, in VASP, 2 runs (3 atoms): 27 to 54 s each on 16 vCPUs (Intel Xeon).", "r²SCAN bands of a bulk crystal, in VASP (3 atoms): 103 s on 32 vCPUs (Intel Xeon).", "PBEsol relaxation of a bulk crystal, in VASP, 2 runs (3 atoms): 10 to 24 s each on 16 vCPUs (Intel Xeon).", "PBEsol bands of a bulk crystal, in VASP (3 atoms): 41 s on 32 vCPUs (AMD EPYC).", "RPBE relaxation of a bulk crystal, in VASP, 2 runs (3 atoms): 9 to 19 s each on 16 vCPUs (AMD EPYC, Intel Xeon).", "RPBE bands of a bulk crystal, in VASP (3 atoms): 67 s on 32 vCPUs (AMD EPYC).", "PBEsol bands with spin–orbit coupling of a bulk crystal, in VASP (3 atoms): 295 s on 32 vCPUs (Intel Xeon).", "PBEsol relaxation of a film, in VASP, 2 runs (21 atoms): 235 to 502 s each on 32 vCPUs (AMD EPYC, Intel Xeon).", "r²SCAN relaxation of a film, in VASP (21 atoms): 481 s on 32 vCPUs (Intel Xeon).", "r²SCAN single point of a film, in VASP, 2 runs (21 atoms): 541 to 765 s each on 32 vCPUs (AMD EPYC, Intel Xeon).", "r²SCAN bands of a film, in VASP (21 atoms): 1,686 s on 32 vCPUs (AMD EPYC).", "r²SCAN single point of a bulk crystal, in VASP (3 atoms): 194 s on 16 vCPUs (Intel Xeon).", "PBEsol bands of a film, in VASP (21 atoms): 545 s on 32 vCPUs (Intel Xeon).", "PBEsol single point of a bulk crystal, in VASP (3 atoms): 68 s on 16 vCPUs (AMD EPYC).", "RPBE bands of a film, in VASP (21 atoms): 570 s on 32 vCPUs (AMD EPYC).", "RPBE single point of a bulk crystal, in VASP (3 atoms): 63 s on 16 vCPUs (AMD EPYC).", "PBEsol bands with spin–orbit coupling of a film, in VASP (21 atoms): 2,309 s on 32 vCPUs (AMD EPYC)."]}